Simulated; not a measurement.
{"film": "MoSi2", "face": "tetragonal MoSi₂(112)", "precursor": "Mo(C6H6)2", "co_reactants": ["SiHCl3", "H2"], "abbreviations": {"C6H6": "benzene, C6H6"}, "about": "A calculated cycle of thermal atomic layer deposition (ALD), in growth on one face of the film itself, so it says nothing of nucleation on another material. Its values are calculated, and use a measurement only where they say so. The precursor and the process may never have been tried, and volatility wasn't calculated. * marks an adsorbed species, (g) a gas and (s) a solid. Formulas show which atoms are joined, and no multiple bonds.", "caveat": "In rev-vdW-DF2's tests of this slab with Cl, CO and an adatom, a finer k-mesh than the energies' moved an energy of adsorption by up to 0.02 eV (1.8%), a wider cell (where the site was the same) by 0.03 eV (2.3%), and more held layers by 0.09 eV (7.4%), where the percentages are of those energies' mean size. Its outer atoms shift off their symmetric places, in patterns that lie within 0.02 eV a cell of one another. The film is taken to be this form of the crystal, though it may grow in another, or be amorphous.", "series": ["Thermal ALD on tetragonal MoSi₂(112) with SiHCl3 and then H2, in which the metal's precursor changes", "Thermal ALD on tetragonal MoSi₂(112) from Mo(C6H6)2, in which the co-reactant changes", "Thermal ALD from Mo(C6H6)2 and SiHCl3 and then H2, in which the film or its face changes"], "conditions": "Mo(C6H6)2 at 10 Pa for 2 s, then SiHCl3 at 100 Pa for 10 s, then H2 at 100 Pa for 10 s, each followed by 5 s in vacuum.", "method": {"slab": "The slab was cut from the crystal at rev-vdW-DF2's lattice (a = 3.215, c = 7.867 Å), and is 8.3 Å thick, with its lowest 57% of atoms held and Si outermost. In rev-vdW-DF2 it had the lowest surface energy of 19 endings of 9 low-index faces that aren't polar, each in its smallest cell, at chemical potentials midway between those of the film's equilibria with its two neighbouring solids.", "dft": "Plane-wave PAW DFT in our DFT code. Each adsorbed fragment and each step was calculated alone on a slab about 11 to 14 Å wide. Learned potentials proposed poses and paths, and rev-vdW-DF2 gave the structures and the adsorbates' harmonic vibrations. r²SCAN+rVV10, optB88-vdW and RPBE are single points on those. optB88-vdW is close kin to rev-vdW-DF2, so their agreement shows little. RPBE has no dispersion, and can leave a molecule unbound on those structures, which acts as a false barrier to its landing, so its kinetics means little for bulky precursors.", "network": "The steps were listed by rule: the loss of each ligand, the scissions of small fragments, chosen transfers of H and of ligands, and the ways to volatile products. A step outside that list may be faster. A metal complex or silane that any of our cycles doses is taken only in the pose in which it lands, even where a step makes it on the face. Some have a form that is lower by 0.2 to about 2 eV, so such a step can be far too slow. A larger ligand breaks down only by the one or two routes that a rough search with the learned potential PET-MAD found easiest, and takes H in one order. That choice matters: for one Ru precursor, adding other cycles' carbon fragments cut the growth 7 to 600 times, and the precursor's own deposition thousands of times.", "rates": "Harmonic transition-state theory, on the adsorbates' own modes less a saddle's lowest, with those under 50 cm⁻¹ raised to that, and ideal gases with their full entropy. There's no tunnelling, and equivalent paths count once. Diffusion and a molecule's landing in its adsorbed state are assumed to have no barrier. An atom joins or leaves a solid, with no barrier, as a bare adatom. On a flat face a lone one usually lies well above the solid, so the last ligand may leave more easily at a real step or island. A metal atom can also do so with one of the face's O, as at a kink, and in a further run with one halogen. Either can give etching, which may or may not be real. Where DFT's layers of a compound film's own elements, or of Al or Zn, gather into islands, atoms also pass straight between those and the solids, which can speed etching as well as growth, though a step's values are a lone adatom's. Other atoms first have to leave theirs.", "simulation": "Our own mean-field rate equations, with 15 sites a nm² and nothing fitted to measurements, ran from the clean face for up to 100 cycles. Residues can go on building up for thousands, so even a growth that isn't marked as still changing may later fall, or stop. By-products never return, one with a metal, Si or B but no C or H leaves no faster than its vapour pressure in that functional allows (where it isn't also a reactant, and the calculated solids and 100 Pa of O2 can make it up; RPBE's is often many powers of ten above the others', and can give false etching), and the face keeps its structure. In a cycle, residues stay on top and block the face, and a solid that their chemical potentials favour is only noted. The precursor was also run by itself, on the steps that all its cycles on this face share, and once more with its metal's carbides, nitrides, oxides and phosphides free to grow and one atomic layer of the film within reach. Any carbon of its own can also become graphite, with no barrier, in a third such run, and in no other. In those three its own O, and its N except on a nitride, are crowded as its other fragments are. No other solid has a surface of its own, so the model can miss the growth of an oxide that ends a real window. The cycles ended sooner only where they repeated exactly, or were very slow to integrate. Any others are marked as still changing if their deposit varied by over 5% plus 0.005 atoms a nm² in the last 30, unless they swing. A swing's mean can depend on the time steps. The metal and each calculated compound of the film's two elements can grow, with no barrier to nucleation or to mixing, though a bare metal atom reaches a compound only through its pure solid, and one atomic layer of the earlier film can react in each cycle, or in the whole of a reactant's run by itself. Many windows rest on that depth. Si or B that nothing takes up stays adsorbed, so its dose limits itself by assumption. Bare foreign adatoms that are under 1e-20 a site name no solid, unless the face also holds islands of them, or bare carbon chains.", "crowding": "A fragment's binding weakens as in DFT's layers of it, or of one with the same two or more atoms other than H, and steeply beyond the densest, which a small cell can make too sharp for a large ligand. Any other, and NH3, is raised by the layer's spreading pressure times its van der Waals footprint, and if it's volatile by at most its binding. Any attraction in DFT's layers is left out, unless single atoms gather into islands. A gas with a calculated vapour pressure counts as volatile above 1e-4 Pa, a sharp switch that can itself start or stop the growth. Only this cycle's own layers lend their curves, so another cycle on this face may crowd the same fragment differently. A molecule that may lie on top of the layer takes almost no room, so one that evaporates slowly can pile up past a layer. A metal complex's saddle is raised as its reactants are, and any other by the mean of its two sides. There are no hydrogen bonds between unlike species, so NH3 and H2O are hindered too much. In 5678 of our rev-vdW-DF2 calculations of a fragment or a saddle in a layer of another, made after this rule was chosen, the mean rise was 0.52 eV, and 0.80 eV by this rule, whose mean error was 0.50 eV (77% of the rises' mean size). 40% of those layers were of O, CO, Cl or F, and 75% on pure metals. A full layer can jam, since a step's products need their whole size in it, which can give a false lack of growth. Growth can be very sensitive to those sizes: making one residue 7% smaller cut one cycle's a hundredfold, and giving fragments that differ only in H their own sizes, in place of one, moved some onsets by over 200 K, in several functionals alike. The model also assumes that H crowds only H, that bare metal atoms crowd only each other, that a co-reactant's own O, N, halogen, Si, B, Al or Zn species crowd only each other (but for O beside a halide or oxide precursor), and that all the rest crowd each other. In DFT's layers those groups do crowd each other. The assumption stands in for a real layer's defects and for reactions on top of it, so the groups' amounts can add up to more than a real face holds. One further run has a single group. Where a layer was calculated in two cells, and its lone fragment binds more strongly in the wider one than in the narrower, that gain is left out, as is any smaller repulsion."}, "checks_against_measurements": ["This model missed our pass mark against published processes (70% of each outcome right, and temperatures within 50 K, better than guessing their median and 75% in order). So did an earlier version, whose cases guided its changes. It ran at its own doses, on flat faces, and is fitted to no case, but wasn't built blind to any. Growth counted, self-limited or not, at any temperature that the paper tried, unless one foreign solid stayed favoured. The figures are rev-vdW-DF2's. Its new cases are too few for a pass. Of 6 processes that grew the metal, it grew it in 3, but all of those are just old cases with one more dose. In 6 that grew an oxide or a nitride, it grew no metal, but nothing else either. For 7 precursors, its temperatures of decomposition were a mean 219 K from the published ones (42% of the absolute temperature; +162 K with its sign), or 120 K (23%; +40 K) if their carbon can become graphite, against 85 K for guessing their median. Many of the published ones are only upper bounds, and one is disputed. On the old cases, which are no test of the changes, it grew the metal in 19 of the 24 that did (RPBE in 4, and rev-vdW-DF2 in 2 if every adsorbate crowds every other), and wrongly in 3 of the 11 that didn't. It was off by 78 K (16%; +58 K) in 18 lowest reported temperatures of growth, against 47 K for guessing, and by 267 K (50%; +255 K) in 8 of decomposition, or 126 K (24%; +37 K) with graphite, against 86 K. Temperatures outside 50 to 650 °C count as those ends, and without graphite 9 of the 15 precursors didn't decompose below 650 °C. Most of the processes that grew the metal burn the ligands of Ru, Rh or Ir, and none confirms the model's growth from a chloride, or of a silicide or an aluminide.", "Against the tabulated enthalpies of 26 whole reactions of 12 precursors (halides, carbonyls and RuO₄), for each molecule of precursor, the mean absolute error was 1.57 eV (47% of the mean size) in rev-vdW-DF2, 1.59 (47%) in r²SCAN+rVV10, 1.94 (57%) in optB88-vdW and 1.76 (52%) in RPBE. Every one was too far uphill in every method, so the methods' spread doesn't show this error. VASP repeated three of them in all but RPBE, and was a further 0.05 to 0.36 eV uphill (2% to 13% of the error). In rev-vdW-DF2, 93 differences between them of over 0.3 eV (5.1 on average) were 15% off, and 95% had the right sign. So rev-vdW-DF2 missed our pass mark (0.5 eV and 15%). For 3 that burn two precursors' ligands, the mean absolute error was 5.53 eV (8.9% of the mean size) in rev-vdW-DF2, 4.46 (7.1%) in r²SCAN+rVV10, 5.67 (9.1%) in optB88-vdW and 4.88 (7.8%) in RPBE. So rev-vdW-DF2 missed our pass mark (the same).", "Against 15 barriers of small molecules on Ru, Rh, Ir and NiAl, derived from measurements (three are those of functionals that match molecular beams, one of them RPBE), the mean absolute error was 0.41 eV (46% of the mean size) in rev-vdW-DF2, 0.50 (55%) in r²SCAN+rVV10, 0.35 (39%) in optB88-vdW and 0.16 (18%) in RPBE. On average rev-vdW-DF2 put the 7 from the gas 0.56 eV (77%) too low, the 5 splittings on the surface 0.29 eV (31%) too low and the 3 recombinations 0.28 eV (22%) too high. In rev-vdW-DF2, 29 differences between them of over 0.2 eV (0.87 on average) were 58% off, and 86% had the right sign. So rev-vdW-DF2 missed our pass mark (0.2 eV and 25%, with differences under 50% off and 85% right in sign). RPBE met it. Trends between faces are barely tested. No measured case had a halogen, a precursor or a large ligand, or was on Mo or a silicide.", "Against 9 binding energies of H, O and small molecules on Ru, Rh and Ir, derived from measurements, the mean absolute error was 0.33 eV (29% of the mean size) in rev-vdW-DF2, 0.49 (43%) in r²SCAN+rVV10, 0.33 (29%) in optB88-vdW and 0.29 (25%) in RPBE. In rev-vdW-DF2, all of them were too strong. RPBE's error is mostly that of NH₃ and two alkanes, which it binds too weakly or not at all. In rev-vdW-DF2, 7 differences between them of over 0.2 eV (0.61 on average) were 25% off, and 100% had the right sign. So rev-vdW-DF2 missed our pass mark (0.2 eV and 25%, with differences under 50% off and 85% right in sign). Trends between faces are barely tested. No measured case had a halogen, a precursor or a large ligand, or was on Mo or a compound."], "this_network": {"fragments": 65, "steps": {"with a saddle": 75, "with no saddle on their lowest proposed path": 3, "with an estimated top": 3, "dropped, since a fragment of theirs falls apart by itself": 1}, "layers": 13}, "how_steps_are_given": "Each functional's list is the reaction energy and the barrier (electronic, in eV), and log10 of the rate constant per second at 200, 300 and 400 °C. All are for the bare face, and count from reactants that lie apart, so crowding changes them. A rate is the constant times each reactant's coverage, and a landing's is for one site at its dose's pressure. The bonds and the prefactor are rev-vdW-DF2's, and the prefactor goes with the electronic barrier at 300 °C. The lists of fastest steps rank only scissions, chosen transfers and desorption, and not additions or most other reverse steps, which may be faster.", "cycle": {"simulation": "rev-vdW-DF2's at 400 °C", "outcome": "self-limited growth, with solid C favoured", "its last cycle's balance for each Mo atom, to two figures, without traces but with side reactions, which an endless supply of gas can make huge": "Mo(C6H6)2(g) + 2.3 SiHCl3(g) + 1.9 H2(g) → 0.0089 Mo5Si3(s) + 0.95 MoSi2(s) + 2 C6H6(g) + 0.36 SiCl2(g) + 6.2 HCl(g)", "route": "One closed route along that cycle's net flows, for one unit of MoSi2. Others run beside it, so its net reaction needn't be the balance.", "net": {"reaction": "Mo(C6H6)2(g) + 2 SiHCl3(g) + 2 H2(g) → MoSi2(s) + 2 C6H6(g) + 6 HCl(g)", "electronic energy, and free energy at 200, 300 and 400 °C with each gas at 1 bar, in eV": {"rev-vdW-DF2": [1.55, -0.5, -0.92, -1.34], "r²SCAN+rVV10": [1.78, -0.27, -0.7, -1.11], "optB88-vdW": [2.04, -0.01, -0.43, -0.85], "RPBE": [1.05, -1.0, -1.42, -1.84]}, "agreement": "The functionals agree on the sign at 300 °C, where they differ by up to 0.99 eV, or 114% of its mean size.", "by_other_methods": {"about": "Enthalpy at 298 K, partly from measurement. The gases and the solid's free atoms are in each method, in Gaussians, with rev-vdW-DF2's vibrations. The atoms condense by their elements' measured enthalpies of sublimation (CRC Handbook, 2000), and a compound forms from its elements in rev-vdW-DF2. It has no spin–orbit coupling, whose lowering of a heavy atom would put deposition further downhill. No rate or simulation uses it. Against the tabulated enthalpies of 12 reductions of gaseous halides and oxides by H₂, the mean absolute error was 0.46 eV (20% of the mean size) in ωB97M-V, 0.55 (23%) in ωB97M(2) and 0.35 (15%) in CCSD(T). So ωB97M-V missed our pass mark (0.5 eV and 15%). On the 26 reactions by which the slabs' methods were checked, the mean absolute error was 0.72 eV (21% of the mean size) in ωB97M-V, 0.85 (25%) in ωB97M(2) and 0.32 (9.4%) in CCSD(T). On the 3 that burn ligands, the mean absolute error was 1.68 eV (2.7% of the mean size) in ωB97M-V, 1.68 (2.7%) in ωB97M(2) and 0.32 (2.1%) in CCSD(T) (on the 1 that gave a value). No scored case had Rh or Ir.", "enthalpy_at_25_°C_eV": {"CCSD(T)": 1.16, "ωB97M-V": 1.01, "ωB97M(2)": 1.7}}}, "doses": [{"dose": "Mo(C6H6)2", "sum": "Mo(C6H6)2(g) → Mo(cyclo[CCHCHCHCHCH])* + C6H6(g) + 1/2 H2(g)", "steps": [{"step": "Mo(C6H6)2(g) → Mo(C6H6)2*", "rev-vdW-DF2": [-1.04, 0.0, 3.7, 3.7, 3.6], "r²SCAN+rVV10": [-1.11, 0.0, 3.7, 3.7, 3.6], "optB88-vdW": [-1.15, 0.0, 3.7, 3.7, 3.6], "RPBE": [0.18, 0.18, -3.2, -2.6, -2.1]}, {"step": "Mo(C6H6)2* → Mo(cyclo[CCHCHCHCHCH])(C6H6)* + H*", "note": "Its lowest proposed path had no saddle. Any further barrier is the height of a pose on that path over the lowest one.", "rev-vdW-DF2": [-1.95, 0.56, 7.8, 8.7, 9.3], "r²SCAN+rVV10": [-2.23, 0.47, 8.8, 9.5, 10.0], "optB88-vdW": [-2.04, 0.62, 7.2, 8.2, 8.8], "RPBE": [-1.79, 0.61, 7.3, 8.3, 8.9], "log10_prefactor": 13.6}, {"step": "Mo(cyclo[CCHCHCHCHCH])(C6H6)* → Mo(C6H6)* + cyclo[CCHCHCHCHCH]*", "note": "Its top isn't a converged saddle, but is held where a learned potential's was.", "rev-vdW-DF2": [-1.55, 5.4, 6.7, 7.6], "r²SCAN+rVV10": [-1.63, 0.77, 4.5, 5.9, 6.9], "optB88-vdW": [-1.39, 0.67, 5.6, 6.9, 7.7], "RPBE": [-1.75, 0.64, 5.9, 7.1, 7.9], "log10_prefactor": 12.7}, {"step": "Mo(C6H6)* → Mo(cyclo[CCHCHCHCHCH])* + H*", "rev-vdW-DF2": [-0.16, 1.92, -5.6, -2.3, 0.0], "r²SCAN+rVV10": [-0.24, 2.02, -6.7, -3.2, -0.8], "optB88-vdW": [-0.17, 1.93, -5.7, -2.4, -0.1], "RPBE": [-0.12, 1.96, -6.0, -2.7, -0.3], "bonds_at_the_saddle": "C–H 1.84 Å", "log10_prefactor": 14.6}, {"step": "cyclo[CCHCHCHCHCH]* + H* → C6H6*", "rev-vdW-DF2": [0.31, 1.61, -3.4, -0.5, 1.5], "r²SCAN+rVV10": [0.42, 1.77, -5.1, -1.9, 0.3], "optB88-vdW": [0.4, 1.7, -4.4, -1.4, 0.8], "RPBE": [0.83, 1.71, -4.5, -1.4, 0.7], "bonds_at_the_saddle": "C–H 1.39 Å", "log10_prefactor": 13.6}, {"step": "C6H6* → C6H6(g)", "rev-vdW-DF2": [0.87, 0.87, 8.4, 9.9, 10.9], "r²SCAN+rVV10": [0.94, 0.94, 7.6, 9.2, 10.3], "optB88-vdW": [0.87, 0.87, 8.3, 9.8, 10.9], "RPBE": [-0.23, 0.0, 13.0, 13.1, 13.1], "log10_prefactor": 17.5}, {"step": "2 H* → H2*", "times": "1/2", "rev-vdW-DF2": [0.98, 1.68, -3.9, -0.9, 1.2], "r²SCAN+rVV10": [1.19, 1.86, -5.8, -2.5, -0.1], "optB88-vdW": [1.0, 1.76, -4.7, -1.6, 0.6], "RPBE": [0.97, 1.75, -4.6, -1.5, 0.7], "bonds_at_the_saddle": "H–H 0.95 Å", "log10_prefactor": 13.8}, {"step": "H2* → H2(g)", "times": "1/2", "rev-vdW-DF2": [0.06, 0.06, 11.5, 11.4, 11.4], "r²SCAN+rVV10": [0.06, 0.06, 11.5, 11.5, 11.4], "optB88-vdW": [0.08, 0.08, 11.3, 11.3, 11.2], "RPBE": [-0.02, 0.0, 12.3, 12.1, 12.0], "log10_prefactor": 12.0}]}, {"dose": "SiHCl3", "sum": "Mo(cyclo[CCHCHCHCHCH])* + 2 SiHCl3(g) → MoSi2(s) + C6H6(g) + HCl(g) + 5 Cl*", "steps": [{"step": "Mo(cyclo[CCHCHCHCHCH])* → Mo* + cyclo[CCHCHCHCHCH]*", "note": "Its top is the highest of several saddles.", "rev-vdW-DF2": [1.58, 1.76, -4.9, -1.6, 0.7], "r²SCAN+rVV10": [1.67, 1.9, -6.3, -2.8, -0.4], "optB88-vdW": [1.35, 1.62, -3.4, -0.4, 1.7], "RPBE": [0.93, 1.71, -4.3, -1.2, 1.1], "bonds_at_the_saddle": "Mo–C 2.37 Å", "log10_prefactor": 13.9}, {"step": "SiHCl3(g) → SiHCl3*", "times": "2", "rev-vdW-DF2": [-0.4, 0.0, 4.8, 4.8, 4.7], "r²SCAN+rVV10": [-0.41, 0.0, 4.8, 4.8, 4.8], "optB88-vdW": [-0.5, 0.0, 4.8, 4.8, 4.8], "RPBE": [0.22, 0.22, -1.1, -0.4, 0.1]}, {"step": "SiHCl3* → SiCl3* + H*", "times": "2", "rev-vdW-DF2": [-1.22, 0.5, 7.3, 8.1, 8.7], "r²SCAN+rVV10": [-1.36, 0.59, 6.3, 7.3, 8.0], "optB88-vdW": [-1.21, 0.55, 6.8, 7.7, 8.3], "RPBE": [-1.19, 0.67, 5.4, 6.6, 7.4], "bonds_at_the_saddle": "Si–H 1.60 Å", "log10_prefactor": 12.5}, {"step": "cyclo[CCHCHCHCHCH]* + H* → C6H6*", "values": "as above"}, {"step": "C6H6* → C6H6(g)", "values": "as above"}, {"step": "SiCl3* → SiCl2* + Cl*", "times": "2", "rev-vdW-DF2": [-0.32, 0.23, 10.1, 10.5, 10.8], "r²SCAN+rVV10": [-0.35, 0.3, 9.3, 9.8, 10.2], "optB88-vdW": [-0.26, 0.34, 8.8, 9.5, 9.9], "RPBE": [-0.12, 0.61, 6.0, 7.1, 7.9], "bonds_at_the_saddle": "Cl–Si 2.62 Å", "log10_prefactor": 12.5}, {"step": "SiCl2* → SiCl* + Cl*", "times": "2", "rev-vdW-DF2": [-0.26, 0.29, 9.4, 10.0, 10.4], "r²SCAN+rVV10": [-0.31, 0.37, 8.6, 9.3, 9.8], "optB88-vdW": [-0.18, 0.32, 9.1, 9.7, 10.1], "RPBE": [-0.37, 0.32, 9.2, 9.8, 10.2], "bonds_at_the_saddle": "Cl–Si 2.32 Å", "log10_prefactor": 12.6}, {"step": "SiCl* → Cl* + Si*", "times": "2", "rev-vdW-DF2": [-0.59, 0.3, 9.5, 10.1, 10.4], "r²SCAN+rVV10": [-0.56, 0.52, 7.2, 8.1, 8.8], "optB88-vdW": [-0.61, 0.23, 10.3, 10.7, 11.0], "RPBE": [-0.62, 0.35, 9.0, 9.6, 10.1], "bonds_at_the_saddle": "Si–Cl 2.22 Å", "log10_prefactor": 12.7}, {"step": "Cl* + H* → HCl*", "rev-vdW-DF2": [1.75, 1.96, -7.1, -3.6, -1.1], "r²SCAN+rVV10": [1.94, 2.19, -9.5, -5.5, -2.7], "optB88-vdW": [1.8, 2.05, -8.0, -4.3, -1.7], "RPBE": [1.74, 2.02, -7.7, -4.0, -1.5], "bonds_at_the_saddle": "Cl–H 1.47 Å", "log10_prefactor": 13.7}, {"step": "HCl* → HCl(g)", "rev-vdW-DF2": [0.27, 0.27, 11.5, 11.9, 12.1], "r²SCAN+rVV10": [0.29, 0.29, 11.3, 11.7, 12.0], "optB88-vdW": [0.3, 0.3, 11.2, 11.6, 11.9], "RPBE": [-0.01, 0.0, 13.0, 13.1, 13.1], "log10_prefactor": 14.2}, {"step": "Mo* → Mo(s)", "reaction_energy_eV": {"rev-vdW-DF2": -0.7, "r²SCAN+rVV10": -0.64, "optB88-vdW": -0.71, "RPBE": -0.48}}, {"step": "1/2 Mo(s) + Si* → 1/2 MoSi2(s)", "times": "2", "reaction_energy_eV": {"rev-vdW-DF2": -0.72, "r²SCAN+rVV10": -0.85, "optB88-vdW": -0.66, "RPBE": -0.72}}]}, {"dose": "H2", "sum": "5/2 H2(g) + 5 Cl* → 5 HCl(g)", "steps": [{"step": "H2(g) → H2*", "times": "5/2", "rev-vdW-DF2": [-0.06, 0.0, 5.8, 5.7, 5.7], "r²SCAN+rVV10": [-0.06, 0.0, 5.8, 5.7, 5.7], "optB88-vdW": [-0.08, 0.0, 5.8, 5.7, 5.7], "RPBE": [0.02, 0.02, 5.8, 5.7, 5.7]}, {"step": "H2* → 2 H*", "times": "5/2", "rev-vdW-DF2": [-0.98, 0.7, 3.0, 4.2, 4.9], "r²SCAN+rVV10": [-1.19, 0.66, 3.4, 4.5, 5.2], "optB88-vdW": [-1.0, 0.76, 2.4, 3.6, 4.5], "RPBE": [-0.97, 0.78, 2.2, 3.4, 4.3], "bonds_at_the_saddle": "H–H 0.95 Å", "log10_prefactor": 10.3}, {"step": "Cl* + H* → HCl*", "times": "5", "values": "as above"}, {"step": "HCl* → HCl(g)", "times": "5", "values": "as above"}]}]}, "competing_reactions": {"fastest_steps_of_each_reactant_and_ligand": {"Mo(C6H6)2*": [{"step": "Mo(C6H6)2* → Mo(cyclo[CCHCHCHCHCH])(C6H6)* + H*", "values": "as above"}, {"step": "Mo(C6H6)2* → Mo(C6H6)2(g)", "rev-vdW-DF2": [1.04, 1.04, 6.9, 8.6, 9.8], "r²SCAN+rVV10": [1.11, 1.11, 6.2, 8.0, 9.2], "optB88-vdW": [1.15, 1.15, 5.8, 7.7, 8.9], "RPBE": [-0.18, 0.0, 13.0, 13.1, 13.1], "log10_prefactor": 17.8}, {"step": "Mo(C6H6)2* → Mo(C6H6)* + C6H6*", "note": "Its top isn't a converged saddle, but is held where a learned potential's was.", "rev-vdW-DF2": [-3.19, -8.3, -4.6, -1.9], "r²SCAN+rVV10": [-3.44, 2.14, -8.7, -4.9, -2.2], "optB88-vdW": [-3.04, 2.06, -7.8, -4.2, -1.6], "RPBE": [-2.7, 2.03, -7.5, -3.9, -1.4], "log10_prefactor": 14.0}], "SiHCl3*": [{"step": "SiHCl3* → SiHCl3(g)", "rev-vdW-DF2": [0.4, 0.4, 12.3, 12.8, 13.1], "r²SCAN+rVV10": [0.41, 0.41, 12.2, 12.7, 13.1], "optB88-vdW": [0.5, 0.5, 11.2, 11.9, 12.4], "RPBE": [-0.22, 0.0, 13.0, 13.1, 13.1], "log10_prefactor": 16.3}, {"step": "SiHCl3* → SiCl3* + H*", "values": "as above"}, {"step": "SiHCl3* → SiHCl2* + Cl*", "rev-vdW-DF2": [-1.3, 0.56, 6.7, 7.7, 8.3], "r²SCAN+rVV10": [-1.4, 5.3, 6.5, 7.4], "optB88-vdW": [-1.29, 0.65, 5.8, 6.9, 7.7], "RPBE": [-1.25, 0.81, 4.0, 5.5, 6.5], "bonds_at_the_saddle": "Cl–Si 2.26 Å", "log10_prefactor": 12.6}], "H2*": [{"step": "H2* → H2(g)", "values": "as above"}, {"step": "H2* → 2 H*", "values": "as above"}], "C6H6*": [{"step": "C6H6* → C6H6(g)", "values": "as above"}, {"step": "C6H6* → cyclo[CCHCHCHCHCH]* + H*", "rev-vdW-DF2": [-0.31, 1.3, 2.0, 4.3, 5.8], "r²SCAN+rVV10": [-0.42, 1.35, 1.5, 3.8, 5.4], "optB88-vdW": [-0.4, 1.31, 1.9, 4.1, 5.7], "RPBE": [-0.83, 0.88, 6.5, 7.9, 8.9], "bonds_at_the_saddle": "C–H 1.39 Å", "log10_prefactor": 15.7}]}, "the_precursor_alone": {"about": "One dose and purge of the precursor on the clean face at 400 °C, in rev-vdW-DF2's simulation.", "gases_given_off_less_taken_up_per_nm2": {"Mo(C6H6)2(g)": -2.3, "C6H6(g)": 2.2, "H2(g)": 1.2}, "left_on_each_nm2": {"Mo(cyclo[CCHCHCHCHCH])*": 2.4, "H*": 0.083, "cyclo[CCHCHCHCHCH]*": 0.078}, "one_of_its_routes": "Mo(C6H6)2(g) → Mo(cyclo[CCHCHCHCHCH])* + C6H6(g) + 1/2 H2(g)", "steps": [{"step": "Mo(C6H6)2(g) → Mo(C6H6)2*", "values": "as above"}, {"step": "Mo(C6H6)2* → Mo(cyclo[CCHCHCHCHCH])(C6H6)* + H*", "values": "as above"}, {"step": "Mo(cyclo[CCHCHCHCHCH])(C6H6)* → Mo(C6H6)* + cyclo[CCHCHCHCHCH]*", "values": "as above"}, {"step": "Mo(C6H6)* → Mo(cyclo[CCHCHCHCHCH])* + H*", "values": "as above"}, {"step": "cyclo[CCHCHCHCHCH]* + H* → C6H6*", "values": "as above"}, {"step": "C6H6* → C6H6(g)", "values": "as above"}, {"step": "2 H* → H2*", "times": "1/2", "values": "as above"}, {"step": "H2* → H2(g)", "times": "1/2", "values": "as above"}]}, "by_thermodynamics": {"about": "Each reactant's most favourable overall reaction by itself or with the film, whatever its rate, among the calculated solids and this network's gases, by rev-vdW-DF2's free energy at 300 °C.", "Mo(C6H6)2": {"reaction": "8/3 MoSi2(s) + Mo(C6H6)2(g) → 11/3 MoC(s) + 16/3 SiC(s) + 3 CH4(g)", "electronic energy, and free energy at 200, 300 and 400 °C with each gas at 1 bar, in eV": {"rev-vdW-DF2": [-5.93, -7.23, -7.42, -7.61], "r²SCAN+rVV10": [-6.38, -7.68, -7.87, -8.06], "optB88-vdW": [-6.71, -8.01, -8.2, -8.39], "RPBE": [-3.21, -4.51, -4.71, -4.9]}, "agreement": "The functionals agree on the sign at 300 °C, where they differ by up to 3.49 eV, or 50% of its mean size."}, "SiHCl3": {"reaction": "SiHCl3(g) → 1/4 Si(s) + 3/4 SiCl4(g) + 1/2 H2(g)", "electronic energy, and free energy at 200, 300 and 400 °C with each gas at 1 bar, in eV": {"rev-vdW-DF2": [-0.01, -0.08, -0.09, -0.1], "r²SCAN+rVV10": [0.0, -0.07, -0.08, -0.09], "optB88-vdW": [0.0, -0.06, -0.07, -0.09], "RPBE": [0.08, 0.01, 0.0, -0.01]}, "agreement": "The functionals disagree on the sign at 300 °C, where they differ by up to 0.09 eV."}, "H2": "none"}, "decomposition_in_the_gas": {"method": "Single points in Gaussian bases in our DFT code, on PBE0-D3(BJ) structures, for the single steps that a search with the learned potential OrbMol-v2 found likeliest. Saddles have transition-state theory's rates, and bonds that break without one a ceiling, from rejoining at every collision. The rates are for 10 Pa of the vapour in 100 Pa of N2, and are forward ones alone, so less is lost where the products rejoin. Surfaces, chains and routes of several steps aren't counted, and can be far faster. Against 5 measured rates of silanes' and aluminium alkyls' eliminations at high pressure, the rates were off by a mean factor of 18.1 in ωB97M-V, 19.8 in PBE0-D3(BJ) and 86.0 in r²SCAN-D4. As free-energy barriers, in ωB97M-V, 8 differences between them of over 0.2 eV (0.68 on average) were 29% off, and 100% had the right sign. So ωB97M-V missed our pass mark (tenfold, with differences under 50% off and 85% right in sign). No transition metal's rate was checked, nor the slowing at low pressure. These rates aren't in the simulation.", "Mo(C6H6)2": {"fastest_at_400_°C": "Mo(C6H6)2 → Mo(C6H6) + C6H6", "doubts": ["Some of these results are doubtful; see the notes after them."], "log10 of a ceiling on the calculated channels' forward rate per second at 200, 300 and 400 °C": {"ωB97M-V": [-17.1, -10.8, -6.5], "PBE0-D3(BJ)": [-18.5, -12.0, -7.5], "r²SCAN-D4": [-19.0, -12.4, -7.8], "ωB97M(2)": [-22.4, -15.2, -10.2], "CCSD(T)": [-21.3, -14.3, -9.4]}, "notes_on_the_results": {"doubts": ["ωB97M-V's energy of Mo(C6H6)2 → Mo(C6H6) + C6H6 is 38 kJ/mol below CCSD(T)'s 370 (both electronic), so the main value is unsure."]}}, "SiHCl3": {"fastest_at_400_°C": "SiHCl3 → SiCl2 + HCl", "log10 of the calculated channels' forward rate per second at 200, 300 and 400 °C": {"ωB97M-V": [-18.0, -12.5, -8.6], "PBE0-D3(BJ)": [-16.2, -11.0, -7.4], "r²SCAN-D4": [-15.6, -10.5, -7.0], "ωB97M(2)": [-18.8, -13.1, -9.2], "CCSD(T)": [-18.4, -12.8, -8.9]}}, "H2": {"fastest_at_400_°C": "H2 → 2 H", "log10 of a ceiling on the calculated channels' forward rate per second at 200, 300 and 400 °C": {"ωB97M-V": [-39.8, -31.6, -25.8], "PBE0-D3(BJ)": [-38.0, -30.1, -24.5], "r²SCAN-D4": [-39.4, -31.3, -25.6], "ωB97M(2)": [-39.8, -31.6, -25.8], "CCSD(T)": [-40.2, -31.9, -26.1]}}}}, "simulated_growth": {"about": "Simulated every 25 °C. Growth is the metal's atoms a nm² in the last cycle, and counts from 0.15. It's unlimited, as in chemical vapour deposition, if it's over 30 or if a dose of the precursor by itself still deposits over a quarter as much after 200 to 1,900 s of it, on the shared steps, which lack any traps or routes that this cycle's add. That deposit may then still be changing, by tenfold or more. What one reactant deposits otherwise is named at about that share, and etching is a net loss of the metal. Such rates assume an endless supply of gas. Self-limited growth needn't be saturated, since the cycle may clear the residues that stop a reactant by itself. A window is where growth is self-limited, the metal's share of the deposit is within 9 at.% of the film's, the precursor doesn't go on depositing with its residues, and no foreign solid is named. One is named only if it's favoured at the end of every dose (in unlimited growth, of the precursor's), among the elements and the incomplete set of compounds, nearly all binary, that were calculated. The face also has to hold over one atom a nm² of each of its foreign elements, even if only in whole ligands, so a solid may be favoured within a window too. Of several, the one that gains most for each of its atoms is named, though another may be more stable. Where the cycles swing, and no solid passes that test in all of them, one that passes it in over half of them is named. All four functionals put every checked deposition from a halide, a carbonyl or RuO4 too far uphill, by about half of its enthalpy's mean size, so a lack of growth, or etching, may be false even where they agree.", "doubt": "Any metal from the precursor by itself grows at this compound face's rates, though it would soon cover the face, so such growth may be false. The precursor's carbon has no sink in the model's main runs, so any that stays shuts the face, and limits the growth by assumption. A lack of deposition by the precursor alone, or a window's upper end, is therefore no sign that it's stable. In the other limit, if its carbon can also become graphite with no barrier, which may be too easy, the precursor alone still stops up to 650 °C in rev-vdW-DF2. Other residues, or fragments that don't reach bare C, can still shut the face, so that is no sign of stability either. ", "rev-vdW-DF2": {"outcomes": {"50 to 175 °C": "no growth of MoSi2", "200 to 325 °C": "no growth of MoSi2, with solid SiC favoured", "350 °C": "no growth of MoSi2, with solid C favoured", "375 to 450 °C": "self-limited growth, with solid C favoured", "475 °C": "self-limited growth, with solid MoC favoured", "500 °C": "self-limited growth, off the film's composition, with solid MoC favoured", "525 to 600 °C": "self-limited growth, off the film's composition", "625 °C": "self-limited growth, off the film's composition; a dose converts or removes nearly all of the main solid within reach, so the amounts may depend on that assumed depth", "650 °C": "self-limited growth, off the film's composition"}, "°C": [100, 150, 200, 250, 300, 350, 400], "Mo in a cycle": [0, 0, 0, 0, 0.01, 0.07, 0.27], "Si in a cycle": [0, 0, 0, 0, 0.021, 0.14, 0.53], "Mo from the precursor alone, with no sink for its carbon": [0, 0, 0, 0, 0, 0, 0], "Mo from the precursor alone, if its residues can form solids, and its carbon graphite, with no barrier": [0, 0, 0, 0, 0, 0, 0], "still_changing_in_the_last_cycle": "250 °C", "where_the_layer_swings_from_cycle_to_cycle_so_that_the_last_ones'_mean_is_given": "475 °C", "C left in broken ligands by its first dose": [7.8, 7.8, 7.8, 7.7, 7.0, 8.1, 14], "at_350_°C_where_the_cycles_give_no_growth": {"left_on_each_nm2": {"Cl*": 4.5, "Mo(cyclo[CCHCHCHCHCH])*": 2.8, "H*": 0.47}, "most_limiting_step": "Cl* + H* → HCl*, in the dose and purge of H2. Its barrier on the bare face is 1.96 eV. Made ten times faster both ways, it raises the growth a few cycles later from 0.07 to 0.33, the most of 12 tried that pile up no residue. Over the last 20 of 200 more cycles the mean growth is 0.33 with that haste, and 0.07 without."}}, "r²SCAN+rVV10": {"outcomes": {"50 to 225 °C": "no growth of MoSi2", "250 to 275 °C": "no growth of MoSi2, with solid SiC favoured", "300 to 400 °C": "no growth of MoSi2", "425 °C": "no growth of MoSi2, with solid SiC favoured", "450 °C": "self-limited growth, with solid SiC favoured", "475 to 550 °C": "self-limited growth, with solid C favoured", "575 to 650 °C": "self-limited growth, off the film's composition"}, "°C": [100, 150, 200, 250, 300, 350, 400], "Mo in a cycle": [0, 0, 0, 0, 0, 0.0085, 0.046], "Si in a cycle": [0, 0, 0, 0, 0, 0.017, 0.093], "Mo from the precursor alone, with no sink for its carbon": [0, 0, 0, 0, 0, 0.0071, 0], "Mo from the precursor alone, if its residues can form solids, and its carbon graphite, with no barrier": [0, 0, 0, 0, 0, 0.0071, 0], "C left in broken ligands by its first dose": [7.8, 7.8, 7.8, 7.8, 7.8, 7.5, 11], "at_400_°C_where_the_cycles_give_no_growth": {"left_on_each_nm2": {"Cl*": 4.1, "Mo(cyclo[CCHCHCHCHCH])*": 2.9, "H*": 0.64}, "most_limiting_step": "Cl* + H* → HCl*, in the dose and purge of H2. Its barrier on the bare face is 2.19 eV. Made ten times faster both ways, it raises the growth a few cycles later from 0.046 to 0.2, the most of 9 tried that pile up no residue. Over the last 20 of 200 more cycles the mean growth is 0.2 with that haste, and 0.046 without."}}, "optB88-vdW": {"outcomes": {"50 to 200 °C": "no growth of MoSi2", "225 to 350 °C": "no growth of MoSi2, with solid SiC favoured", "375 °C": "no growth of MoSi2, with solid C favoured", "400 °C": "self-limited growth, off the film's composition, with solid C favoured", "425 to 475 °C": "self-limited growth, off the film's composition, with solid MoC favoured", "500 to 525 °C": "self-limited growth, off the film's composition; a dose converts or removes nearly all of the main solid within reach, so the amounts may depend on that assumed depth", "550 to 625 °C": "self-limited growth, off the film's composition", "650 °C": "self-limited growth, off the film's composition; the precursor by itself deposits more if its residues can form Mo2C"}, "°C": [100, 150, 200, 250, 300, 350, 400], "Mo in a cycle": [0, 0, 0, 0, 0, 0.017, 0.26], "Si in a cycle": [0, 0, 0, 0, 0, 0.025, 0.16], "Mo from the precursor alone, with no sink for its carbon": [0, 0, 0, 0, 0, 0, 0], "Mo from the precursor alone, if its residues can form solids, and its carbon graphite, with no barrier": [0, 0, 0, 0, 0, 0, 0], "C left in broken ligands by its first dose": [7.8, 7.8, 7.8, 7.8, 7.9, 9.3, 15], "at_375_°C_where_the_cycles_give_no_growth": {"left_on_each_nm2": {"Cl*": 4.5, "Mo(cyclo[CCHCHCHCHCH])*": 2.7, "H*": 0.51, "MoCl*": 0.067}, "most_limiting_step": "cyclo[CCHCHCHCHCH]* + H* → C6H6*, in the dose and purge of H2. Its barrier on the bare face is 1.70 eV. Made ten times faster both ways, it raises the growth a few cycles later from 0.11 to 0.18, the most of 12 tried that pile up no residue. Over the last 20 of 200 more cycles the mean growth is 0.17 with that haste, and 0.1 without."}}, "RPBE": {"outcomes": {"50 to 650 °C": "no growth of MoSi2"}, "°C": [100, 150, 200, 250, 300, 350, 400], "Mo in a cycle": [0, 0, 0, 0, 0, 0, 0], "Si in a cycle": [0, 0, 0, 0, 0, 0, 0], "Mo from the precursor alone, with no sink for its carbon": [0, 0, 0, 0, 0, 0, 0], "Mo from the precursor alone, if its residues can form solids, and its carbon graphite, with no barrier": [0, 0, 0, 0, 0, 0, 0], "C left in broken ligands by its first dose": [0, 0, 0, 0, 0, 0, 0], "at_400_°C_where_the_cycles_give_no_growth": {"left_on_each_nm2": {"H*": 0.22}, "most_limiting_step": "Mo(C6H6)2* → Mo(cyclo[CCHCHCHCHCH])(C6H6)* + H*, in the dose and purge of Mo(C6H6)2. Its barrier on the bare face is 0.61 eV. Made ten times faster both ways, it raises the growth a few cycles later from 1.4e-05 to 0.00013, the most of 19 tried that pile up no residue. Over the last 20 of 200 more cycles the mean growth is 0.00013 with that haste, and 1.3e-05 without."}}, "rev-vdW-DF2, if every adsorbate crowds every other": {"50 to 200 °C": "no growth of MoSi2", "225 to 325 °C": "no growth of MoSi2, with solid SiC favoured", "350 to 575 °C": "no growth of MoSi2, with solid C favoured", "600 °C": "no growth of MoSi2, with solid MoC favoured", "625 °C": "self-limited growth, off the film's composition, with solid MoC favoured", "650 °C": "self-limited growth, off the film's composition"}, "rev-vdW-DF2, if a metal atom can join or leave the film with one halogen, as at a kink": {"50 to 175 °C": "no growth of MoSi2", "200 to 325 °C": "no growth of MoSi2, with solid SiC favoured", "350 °C": "no growth of MoSi2, with solid C favoured", "375 to 450 °C": "self-limited growth, with solid C favoured", "475 °C": "self-limited growth, with solid MoC favoured", "500 °C": "self-limited growth, off the film's composition, with solid MoC favoured", "525 to 600 °C": "self-limited growth, off the film's composition", "625 °C": "self-limited growth, off the film's composition; a dose converts or removes nearly all of the main solid within reach, so the amounts may depend on that assumed depth", "650 °C": "self-limited growth, off the film's composition"}}, "one_simulated_cycle": {"about": "Cycle 100 of rev-vdW-DF2's simulation at 400 °C, on each nm². Only the largest amounts are given.", "doses": [{"dose": "Mo(C6H6)2", "gases_given_off_less_taken_up": {"Mo(C6H6)2(g)": -0.27, "H2(g)": 0.2, "C6H6(g)": 0.091, "HCl(g)": 0.071}, "left_after_its_purge": {"Cl*": 3.2, "Mo(cyclo[CCHCHCHCHCH])*": 2.9, "H*": 0.055}, "change_in_solids": {"MoSi2(s)": 0.062, "Mo5Si3(s)": -0.042}}, {"dose": "SiHCl3", "gases_given_off_less_taken_up": {"SiHCl3(g)": -0.62, "C6H6(g)": 0.23, "HCl(g)": 0.18, "H2(g)": 0.13, "SiCl2(g)": 0.093}, "left_after_its_purge": {"Cl*": 4.8, "Mo(cyclo[CCHCHCHCHCH])*": 2.6, "cyclo[CCHCHCHCHCH]*": 0.054}, "change_in_solids": {"MoSi2(s)": 0.27}}, {"dose": "H2", "gases_given_off_less_taken_up": {"HCl(g)": 1.4, "H2(g)": -0.86, "C6H6(g)": 0.22}, "left_after_its_purge": {"Cl*": 3.3, "Mo(cyclo[CCHCHCHCHCH])*": 2.5, "H*": 0.08}, "change_in_solids": {"MoSi2(s)": -0.072, "Mo5Si3(s)": 0.046}}]}, "simulated_window_up_to_400_°C": {"rev-vdW-DF2": "none", "r²SCAN+rVV10": "none", "optB88-vdW": "none", "RPBE": "none", "agreement": "No functional has one.", "rev-vdW-DF2, if every adsorbate crowds every other": "none", "rev-vdW-DF2, if a metal atom can join or leave the film with one halogen, as at a kink": "none", "self-limited growth, without the window's other conditions": {"rev-vdW-DF2": "375 to 400 °C", "r²SCAN+rVV10": "none", "optB88-vdW": "400 °C", "RPBE": "none"}}}